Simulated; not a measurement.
{"series": "Ce on W's site in different crystals", "what_changes": "the host, in order of its band gap", "about": "These values are gathered from the members' own records, and the series may have further members that aren't given here. A pair of members is compared in the methods that have both. The methods disagree on it if two put it in opposite orders, each by more than any stated margin, and it's otherwise too close to tell if one is within that margin. Signs are counted likewise. A percentage is null where the mean size is within the margin. Agreement between methods doesn't show that they're right.", "quantities": [{"quantity": "the acceptor level, at which it turns negative, in eV above the valence-band top", "methods_and_checks": ["Each member is one guest atom in a supercell at one k-point, corrected for the cell's size, and usually by a larger cell in r²SCAN, which in narrow gaps has four. With VASP its structures were searched for in PBEsol and relaxed in r²SCAN, with rVV10 where that is named. The hybrids HSE06 and DD-RSH-CAM, in our DFT code, start mainly from those and from each other's, and r²SCAN's levels are set against HSE06's band edges, so the three aren't independent. Spin–orbit coupling is left out. Where an element has several sites, members may be on different ones. A value that isn't settled is left out, and the members' own records have further doubts. On 104 measured levels r²SCAN was 14% of the gap off on average, which passed our mark. It missed on 3d metals on a site and in Ge. On 105 measured levels HSE06 was 13% of the gap off on average, which passed our mark. It missed on 3d metals on a site, on interstitials and in Ge. On 98 measured levels DD-RSH-CAM was 16% of the gap off on average, which passed our mark. It missed on 3d metals on a site, on interstitials, in Ge, on single acceptors, on interstitial hydrogen and on 3d metals. The tests of the method as it's run here weren't blind: the calculation, and our rules for which values count, were refined after results on those cases had been seen, though nothing was fitted to them. In earlier blind tests against measurement, all three passed our mark on hydrogen and missed it on single donors, and r²SCAN passed it on 3d metals and missed it on single acceptors. A level in the gap is never negative, so the tally of signs says nothing here."], "members": [{"member": "WSe2 (P6_3/mmc)", "r²SCAN+rVV10": 0.25, "HSE06": 0.13, "DD-RSH-CAM": 0.15}, {"member": "WS2 (P6_3/mmc)", "r²SCAN+rVV10": 0.29, "HSE06": 0.11, "DD-RSH-CAM": 0.16}, {"member": "WO3 (P2_1/c)", "note": "It is (0/−2) in each method.", "r²SCAN": 1.41, "HSE06": 1.48, "DD-RSH-CAM": 2.03}], "agreement": {"margin": 0.05, "all methods": {"on_each_member's_sign": {"agree": 3, "disagree": 0}, "on_each_pair's_order": {"agree": 2, "disagree": 0, "too_close_to_tell": 1}}, "DD-RSH-CAM against HSE06": {"on_each_member's_sign": {"agree": 3, "disagree": 0}, "on_each_pair's_order": {"agree": 2, "disagree": 0, "too_close_to_tell": 1}, "mean_difference": 0.207, "mean_absolute_difference_as_percent_of_the_mean_size": 36.0, "mean_absolute_difference_in_changes_between_members_as_percent_of_their_mean_size": 38.7}, "r²SCAN+rVV10 against HSE06": {"on_each_member's_sign": {"agree": 2, "disagree": 0}, "on_each_pair's_order": {"agree": 0, "disagree": 0, "too_close_to_tell": 1}, "mean_difference": 0.15, "mean_absolute_difference_as_percent_of_the_mean_size": 125.0, "mean_absolute_difference_in_changes_between_members_as_percent_of_their_mean_size": null}}}, {"quantity": "formation energy from the elements at 0 K, with the Fermi level in mid-gap, in eV", "methods_and_checks": ["The guest comes from its element at 0 K, and any atom that it replaces returns to its own, so no compound limits their chemical potentials. The Fermi level is in the middle of HSE06's gap, and each method has its own lowest charge there. The elements have r²SCAN's structures and magnetic orders in each method, but for weak moments and moves worth under 0.05 eV, and any change that r²SCAN found in a larger supercell is added in each. Unless it's noted otherwise, the r²SCAN and rev-vdW-DF2 values are VASP's, shifted by our DFT code's difference from it on single points in r²SCAN. The HSE06 value comes from the same code and supercells as its levels, with no dispersion forces. The rev-vdW-DF2 value comes from single points in VASP on r²SCAN's structures and spins, at each charge within 0.5 eV of the lowest in r²SCAN. HSE06's and rev-vdW-DF2's formation energies haven't been checked against measurements."], "members": [{"member": "WSe2 (P6_3/mmc)", "note": "HSE06's value rests on elemental Ce and W, and a hybrid is poorly suited to a metal with partly filled d bands.", "r²SCAN+rVV10": -0.56, "HSE06": -1.02, "rev-vdW-DF2": -0.28}, {"member": "WS2 (P6_3/mmc)", "note": "HSE06's value rests on elemental Ce and W, and a hybrid is poorly suited to a metal with partly filled d bands.", "r²SCAN+rVV10": 0.2, "HSE06": -0.41, "rev-vdW-DF2": 0.39}, {"member": "WO3 (P2_1/c)", "note": "HSE06's value rests on elemental Ce and W, and a hybrid is poorly suited to a metal with partly filled d bands. The shift of VASP's values is 0.44 eV upwards.", "r²SCAN": 0.89, "HSE06": 0.2, "rev-vdW-DF2": 1.02}], "agreement": {"margin": 0.1, "all methods": {"on_each_member's_sign": {"agree": 2, "disagree": 1}, "on_each_pair's_order": {"agree": 3, "disagree": 0}}, "rev-vdW-DF2 against HSE06": {"on_each_member's_sign": {"agree": 2, "disagree": 1}, "on_each_pair's_order": {"agree": 3, "disagree": 0}, "mean_difference": 0.787, "mean_absolute_difference_as_percent_of_the_mean_size": 144.8, "mean_absolute_difference_in_changes_between_members_as_percent_of_their_mean_size": 6.6}, "r²SCAN+rVV10 against HSE06": {"on_each_member's_sign": {"agree": 1, "disagree": 1}, "on_each_pair's_order": {"agree": 1, "disagree": 0}, "mean_difference": 0.535, "mean_absolute_difference_as_percent_of_the_mean_size": 74.8, "mean_absolute_difference_in_changes_between_members_as_percent_of_their_mean_size": 24.6}}}]}